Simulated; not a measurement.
{"material": "amorphous Ga₀.₉Lu₀.₁O₁.₅ on 4H-SiC", "family": "amorphous insulators on GaN and silicon carbide", "design": {"channel": "4H-SiC", "host": "Ga", "guest": "Lu", "share": 0.1, "nitrogen": 0}, "what": "one periodic stack of amorphous Ga₀.₉Lu₀.₁O₁.₅ and 4H-SiC(0001), with two interfaces", "formula": "Ga40Lu4C120H24O78Si120", "method": "Quenched from the melt with the learned potential PET-MAD, and partly relaxed in r²SCAN with the channel's inner planes held. The barriers use this stack's line-up, HSE06 edges for the channel, and dielectric-dependent PBE0 edges for the vibrating glass. The channel is two mirrored halves, whose backs are capped with hydrogen and face each other across a gap.", "check_against_measurements": {"summary": "Barriers for holes were compared with 18 photoemission values from three groups, mostly of simple oxides on GaN. A change of insulator within one group's values was 0.63 eV off, against 1.03 eV for predicting no change, but among the metal oxides alone it was hardly better than predicting no change. Barriers for electrons failed the same check (1.6 eV off, no better than no change), and oxynitrides, the interface's own dipole and the other properties are unchecked.", "properties": {"barrier for holes": {"bar": "missed, with an error in a change of 0.63 eV, where 0.5 was allowed and predicting no change gives 1.03", "least_change_taken_as_resolved": "0.65 eV"}}, "failed": {"barrier for electrons": "an error in a change of 1.63 eV, against a bar of 0.50 and 1.60 for predicting no change"}}, "known_limit": "Against 12 measured cases on GaN and SiC, ten of this method's conduction edges were within about 0.8 eV, as often high as low. MgO's was about 3 eV too low, and that of an oxide of Al and Ti 1.5 eV too high. So a change in the barrier for electrons between insulators was no better than predicting none.", "caveats": ["By our own rule, a cell is partly crystallised if its cations' strongest Bragg peak is over half a perfect crystal's. Glassy ones have 0.15 to 0.4 of it, and some lie between.", "The hybrid's gaps of these glasses can miss those of real films by about 2 eV either way. Silica's is 9.9 eV against a measured 8.9 (Afanas'ev and Stesmans, 2000), and MgO's barriers on GaN are 2.3 eV for holes and 0.1 for electrons, against a measured 1.2 and 2.8 (Supardan and colleagues, 2019)."], "quench_ps": 14.4, "partly_crystallised": false, "strongest_bragg_peak_of_the_cations": 0.405, "barriers_ev": {"electrons": -0.665, "holes": 2.225}, "r2scan_gap_at_one_k_point_ev": 2.087, "largest_force_left_ev_angstrom": 0.109, "structure_from_learned_potential": {"lattice_angstrom": [[9.228, 5.328, 0.0], [-9.228, 5.328, 0.0], [0.0, 0.0, 44.394]], "sites_fractional": [["Si", 0.0027, 0.5034, 0.6182], ["Si", 0.1707, 0.8352, 0.6179], ["Si", 0.0035, 0.006, 0.6171], ["Si", 0.1701, 0.3369, 0.6169], ["Si", 0.3402, 0.6719, 0.6167], ["Si", 0.3347, 0.1682, 0.6167], ["Si", 0.5031, 0.5053, 0.6172], ["Si", 0.6706, 0.8366, 0.6175], ["Si", 0.5026, 0.0018, 0.6174], ["Si", 0.6698, 0.3362, 0.617], ["Si", 0.8317, 0.6656, 0.618], ["Si", 0.8347, 0.1683, 0.6172], ["C", 0.1698, 0.6687, 0.6036], ["C", 0.3358, 0.0014, 0.6032], ["C", 0.1698, 0.1704, 0.6025], ["C", 0.3355, 0.503, 0.6027], ["C", 0.505, 0.8378, 0.6029], ["C", 0.5024, 0.3363, 0.6036], ["C", 0.6697, 0.6705, 0.6029], ["C", 0.8352, 0.0024, 0.6029], ["C", 0.668, 0.1685, 0.6032], ["C", 0.8362, 0.5026, 0.6032], ["C", 0.0015, 0.8346, 0.6048], ["C", 0.0016, 0.3358, 0.6038], ["Si", 0.1669, 0.6668, 0.5609], ["Si", 0.3336, 0.9999, 0.5606], ["Si", 0.1672, 0.1674, 0.5604], ["Si", 0.3336, 0.5004, 0.5605], ["Si", 0.5011, 0.8342, 0.5605], ["Si", 0.5003, 0.3339, 0.5608], ["Si", 0.6673, 0.6675, 0.5606], ["Si", 0.8333, 0.0002, 0.5606], ["Si", 0.6667, 0.1667, 0.5606], ["Si", 0.8339, 0.5005, 0.5607], ["Si", 0.0, 0.8332, 0.5613], ["Si", 0.0001, 0.3338, 0.5609], ["C", 0.1667, 0.5, 0.5465], ["C", 0.3333, 0.8333, 0.5465], ["C", 0.1667, 1.0, 0.5465], ["C", 0.3333, 0.3333, 0.5465], ["C", 0.5, 0.6667, 0.5465], ["C", 0.5, 0.1667, 0.5465], ["C", 0.6667, 0.5, 0.5465], ["C", 0.8333, 0.8333, 0.5465], ["C", 0.6667, 1.0, 0.5465], ["C", 0.8333, 0.3333, 0.5465], ["C", 0.0, 0.6667, 0.5465], ["C", 0.0, 0.1667, 0.5465], ["Si", 0.1667, 0.5, 0.5039], ["Si", 0.3333, 0.8333, 0.5039], ["Si", 0.1667, 1.0, 0.5039], ["Si", 0.3333, 0.3333, 0.5039], ["Si", 0.5, 0.6667, 0.5039], ["Si", 0.5, 0.1667, 0.5039], ["Si", 0.6667, 0.5, 0.5039], ["Si", 0.8333, 0.8333, 0.5039], ["Si", 0.6667, 1.0, 0.5039], ["Si", 0.8333, 0.3333, 0.5039], ["Si", 0.0, 0.6667, 0.5039], ["Si", 0.0, 0.1667, 0.5039], ["C", 0.1667, 0.6667, 0.4897], ["C", 0.3333, 0.0, 0.4897], ["C", 0.1667, 0.1667, 0.4897], ["C", 0.3333, 0.5, 0.4897], ["C", 0.5, 0.8333, 0.4897], ["C", 0.5, 0.3333, 0.4897], ["C", 0.6667, 0.6667, 0.4897], ["C", 0.8333, 0.0, 0.4897], ["C", 0.6667, 0.1667, 0.4897], ["C", 0.8333, 0.5, 0.4897], ["C", 0.0, 0.8333, 0.4897], ["C", 0.0, 0.3333, 0.4897], ["Si", 0.1667, 0.6667, 0.4471], ["Si", 0.3333, 0.0, 0.4471], ["Si", 0.1667, 0.1667, 0.4471], ["Si", 0.3333, 0.5, 0.4471], ["Si", 0.5, 0.8333, 0.4471], ["Si", 0.5, 0.3333, 0.4471], ["Si", 0.6667, 0.6667, 0.4471], ["Si", 0.8333, 0.0, 0.4471], ["Si", 0.6667, 0.1667, 0.4471], ["Si", 0.8333, 0.5, 0.4471], ["Si", 0.0, 0.8333, 0.4471], ["Si", 0.0, 0.3333, 0.4471], ["C", 1.0, 0.5, 0.4331], ["C", 0.1667, 0.8333, 0.4331], ["C", 0.0, 0.0, 0.4331], ["C", 0.1667, 0.3333, 0.4331], ["C", 0.3333, 0.6667, 0.4331], ["C", 0.3333, 0.1667, 0.4331], ["C", 0.5, 0.5, 0.4331], ["C", 0.6667, 0.8333, 0.4331], ["C", 0.5, 1.0, 0.4331], ["C", 0.6667, 0.3333, 0.4331], ["C", 0.8333, 0.6667, 0.4331], ["C", 0.8333, 0.1667, 0.4331], ["Si", 1.0, 0.5, 0.3904], ["Si", 0.1667, 0.8333, 0.3904], ["Si", 0.0, 0.0, 0.3904], ["Si", 0.1667, 0.3333, 0.3904], ["Si", 0.3333, 0.6667, 0.3904], ["Si", 0.3333, 0.1667, 0.3904], ["Si", 0.5, 0.5, 0.3904], ["Si", 0.6667, 0.8333, 0.3904], ["Si", 0.5, 1.0, 0.3904], ["Si", 0.6667, 0.3333, 0.3904], ["Si", 0.8333, 0.6667, 0.3904], ["Si", 0.8333, 0.1667, 0.3904], ["C", 0.1667, 0.6667, 0.3762], ["C", 0.3333, 0.0, 0.3762], ["C", 0.1667, 0.1667, 0.3762], ["C", 0.3333, 0.5, 0.3762], ["C", 0.5, 0.8333, 0.3762], ["C", 0.5, 0.3333, 0.3762], ["C", 0.6667, 0.6667, 0.3762], ["C", 0.8333, 0.0, 0.3762], ["C", 0.6667, 0.1667, 0.3762], ["C", 0.8333, 0.5, 0.3762], ["C", 0.0, 0.8333, 0.3762], ["C", 0.0, 0.3333, 0.3762], ["H", 0.1667, 0.6667, 0.3521], ["H", 0.3333, 0.0, 0.3521], ["H", 0.1667, 0.1667, 0.3521], ["H", 0.3333, 0.5, 0.3521], ["H", 0.5, 0.8333, 0.3521], ["H", 0.5, 0.3333, 0.3521], ["H", 0.6667, 0.6667, 0.3521], ["H", 0.8333, 0.0, 0.3521], ["H", 0.6667, 0.1667, 0.3521], ["H", 0.8333, 0.5, 0.3521], ["H", 0.0, 0.8333, 0.3521], ["H", 0.0, 0.3333, 0.3521], ["Si", 0.9987, 0.4989, 0.9994], ["Si", 0.1547, 0.8297, 0.9992], ["Si", 0.9965, 0.0034, 0.0023], ["Si", 0.1621, 0.3335, 0.0013], ["Si", 0.3286, 0.6711, 0.9995], ["Si", 0.3298, 0.1691, 0.0003], ["Si", 0.4994, 0.4993, 0.0001], ["Si", 0.6588, 0.8305, 0.0003], ["Si", 0.4966, 0.9996, 0.9985], ["Si", 0.6593, 0.3297, 0.9992], ["Si", 0.8287, 0.6705, 0.9993], ["Si", 0.8242, 0.1637, 0.0016], ["C", 0.1609, 0.6664, 0.014], ["C", 0.3271, 0.9977, 0.0121], ["C", 0.1645, 0.1688, 0.0153], ["C", 0.3314, 0.5027, 0.0129], ["C", 0.4948, 0.8343, 0.0142], ["C", 0.4969, 0.333, 0.0148], ["C", 0.6632, 0.6662, 0.0146], ["C", 0.8269, 0.9984, 0.0146], ["C", 0.6595, 0.1652, 0.0146], ["C", 0.8303, 0.5006, 0.0117], ["C", 0.9943, 0.834, 0.0147], ["C", 0.9946, 0.3324, 0.0146], ["Si", 0.1658, 0.6667, 0.0566], ["Si", 0.3324, 0.9993, 0.0559], ["Si", 0.1667, 0.1673, 0.0573], ["Si", 0.3335, 0.501, 0.0563], ["Si", 0.4991, 0.8337, 0.0566], ["Si", 0.4997, 0.3333, 0.0568], ["Si", 0.6663, 0.6666, 0.0568], ["Si", 0.8319, 0.9995, 0.057], ["Si", 0.6649, 0.1662, 0.0568], ["Si", 0.8328, 0.5002, 0.0558], ["Si", 0.9991, 0.8331, 0.0569], ["Si", 0.999, 0.3335, 0.0569], ["C", 0.1667, 0.5, 0.0708], ["C", 0.3333, 0.8333, 0.0708], ["C", 0.1667, 1.0, 0.0708], ["C", 0.3333, 0.3333, 0.0708], ["C", 0.5, 0.6667, 0.0708], ["C", 0.5, 0.1667, 0.0708], ["C", 0.6667, 0.5, 0.0708], ["C", 0.8333, 0.8333, 0.0708], ["C", 0.6667, 1.0, 0.0708], ["C", 0.8333, 0.3333, 0.0708], ["C", 0.0, 0.6667, 0.0708], ["C", 0.0, 0.1667, 0.0708], ["Si", 0.1667, 0.5, 0.1134], ["Si", 0.3333, 0.8333, 0.1134], ["Si", 0.1667, 1.0, 0.1134], ["Si", 0.3333, 0.3333, 0.1134], ["Si", 0.5, 0.6667, 0.1134], ["Si", 0.5, 0.1667, 0.1134], ["Si", 0.6667, 0.5, 0.1134], ["Si", 0.8333, 0.8333, 0.1134], ["Si", 0.6667, 1.0, 0.1134], ["Si", 0.8333, 0.3333, 0.1134], ["Si", 0.0, 0.6667, 0.1134], ["Si", 0.0, 0.1667, 0.1134], ["C", 0.1667, 0.6667, 0.1276], ["C", 0.3333, 0.0, 0.1276], ["C", 0.1667, 0.1667, 0.1276], ["C", 0.3333, 0.5, 0.1276], ["C", 0.5, 0.8333, 0.1276], ["C", 0.5, 0.3333, 0.1276], ["C", 0.6667, 0.6667, 0.1276], ["C", 0.8333, 0.0, 0.1276], ["C", 0.6667, 0.1667, 0.1276], ["C", 0.8333, 0.5, 0.1276], ["C", 0.0, 0.8333, 0.1276], ["C", 0.0, 0.3333, 0.1276], ["Si", 0.1667, 0.6667, 0.1702], ["Si", 0.3333, 0.0, 0.1702], ["Si", 0.1667, 0.1667, 0.1702], ["Si", 0.3333, 0.5, 0.1702], ["Si", 0.5, 0.8333, 0.1702], ["Si", 0.5, 0.3333, 0.1702], ["Si", 0.6667, 0.6667, 0.1702], ["Si", 0.8333, 0.0, 0.1702], ["Si", 0.6667, 0.1667, 0.1702], ["Si", 0.8333, 0.5, 0.1702], ["Si", 0.0, 0.8333, 0.1702], ["Si", 0.0, 0.3333, 0.1702], ["C", 1.0, 0.5, 0.1842], ["C", 0.1667, 0.8333, 0.1842], ["C", 0.0, 0.0, 0.1842], ["C", 0.1667, 0.3333, 0.1842], ["C", 0.3333, 0.6667, 0.1842], ["C", 0.3333, 0.1667, 0.1842], ["C", 0.5, 0.5, 0.1842], ["C", 0.6667, 0.8333, 0.1842], ["C", 0.5, 1.0, 0.1842], ["C", 0.6667, 0.3333, 0.1842], ["C", 0.8333, 0.6667, 0.1842], ["C", 0.8333, 0.1667, 0.1842], ["Si", 1.0, 0.5, 0.2269], ["Si", 0.1667, 0.8333, 0.2269], ["Si", 0.0, 0.0, 0.2269], ["Si", 0.1667, 0.3333, 0.2269], ["Si", 0.3333, 0.6667, 0.2269], ["Si", 0.3333, 0.1667, 0.2269], ["Si", 0.5, 0.5, 0.2269], ["Si", 0.6667, 0.8333, 0.2269], ["Si", 0.5, 1.0, 0.2269], ["Si", 0.6667, 0.3333, 0.2269], ["Si", 0.8333, 0.6667, 0.2269], ["Si", 0.8333, 0.1667, 0.2269], ["C", 0.1667, 0.6667, 0.2411], ["C", 0.3333, 0.0, 0.2411], ["C", 0.1667, 0.1667, 0.2411], ["C", 0.3333, 0.5, 0.2411], ["C", 0.5, 0.8333, 0.2411], ["C", 0.5, 0.3333, 0.2411], ["C", 0.6667, 0.6667, 0.2411], ["C", 0.8333, 0.0, 0.2411], ["C", 0.6667, 0.1667, 0.2411], ["C", 0.8333, 0.5, 0.2411], ["C", 0.0, 0.8333, 0.2411], ["C", 0.0, 0.3333, 0.2411], ["H", 0.1667, 0.6667, 0.2652], ["H", 0.3333, 0.0, 0.2652], ["H", 0.1667, 0.1667, 0.2652], ["H", 0.3333, 0.5, 0.2652], ["H", 0.5, 0.8333, 0.2652], ["H", 0.5, 0.3333, 0.2652], ["H", 0.6667, 0.6667, 0.2652], ["H", 0.8333, 0.0, 0.2652], ["H", 0.6667, 0.1667, 0.2652], ["H", 0.8333, 0.5, 0.2652], ["H", 0.0, 0.8333, 0.2652], ["H", 0.0, 0.3333, 0.2652], ["Ga", 0.1863, 0.7387, 0.8735], ["Ga", 0.9662, 0.8609, 0.9397], ["O", 0.2364, 0.8873, 0.8089], ["O", 0.3851, 0.0551, 0.7596], ["Ga", 0.1889, 0.3645, 0.7676], ["Ga", 0.8509, 0.0082, 0.6792], ["O", 0.9993, 0.3555, 0.8685], ["O", 0.1489, 0.1684, 0.863], ["O", 0.5068, 1.0, 0.9612], ["Ga", 0.8095, 0.4935, 0.6821], ["O", 0.4892, 0.6799, 0.9169], ["Ga", 0.6486, 0.6732, 0.9394], ["O", 0.9488, 0.9345, 0.8157], ["O", 0.13, 0.0031, 0.9195], ["O", 0.8068, 0.8176, 0.9138], ["O", 0.8367, 0.8514, 0.7031], ["O", 0.6213, 0.9733, 0.9116], ["O", 0.3175, 0.6896, 0.9628], ["Ga", 0.5502, 0.2021, 0.7392], ["O", 0.5976, 0.5156, 0.9094], ["Ga", 0.8919, 0.4348, 0.8875], ["O", 0.3277, 0.4974, 0.8638], ["O", 0.8327, 0.3004, 0.9171], ["O", 0.8869, 0.2819, 0.8115], ["O", 0.7473, 0.7251, 0.7685], ["O", 0.5076, 0.1397, 0.7009], ["O", 0.2852, 0.1635, 0.8138], ["O", 0.5154, 0.649, 0.7026], ["O", 0.6313, 0.7198, 0.8619], ["Ga", 0.5545, 0.2488, 0.8675], ["O", 0.1795, 0.3436, 0.6541], ["O", 0.4472, 0.6515, 0.8059], ["O", 0.0023, 0.511, 0.6553], ["O", 0.0135, 0.1607, 0.7013], ["O", 0.3684, 0.0812, 0.8647], ["Ga", 0.994, 0.184, 0.8784], ["O", 0.6399, 0.3106, 0.9626], ["O", 0.6702, 0.9456, 0.8044], ["O", 0.3772, 0.806, 0.8546], ["O", 0.3289, 0.3124, 0.916], ["Ga", 0.4996, 0.3289, 0.9371], ["O", 0.592, 0.1309, 0.8382], ["Lu", 0.0168, 0.9988, 0.7342], ["Ga", 0.449, 0.6817, 0.8446], ["O", 0.6396, 0.8152, 0.964], ["O", 0.7464, 0.4392, 0.866], ["Ga", 0.6904, 0.6862, 0.6825], ["O", 0.8032, 0.3339, 0.7029], ["O", 0.3302, 0.1873, 0.9637], ["Lu", 0.4906, 0.8328, 0.6935], ["O", 0.9308, 0.5426, 0.7793], ["Ga", 0.3232, 0.0154, 0.6814], ["Ga", 0.4624, 0.8298, 0.9338], ["Ga", 0.1145, 0.6846, 0.7966], ["O", 0.4932, 0.3808, 0.8516], ["O", 0.8278, 0.1629, 0.6545], ["Ga", 0.0628, 0.4153, 0.8304], ["O", 0.7005, 0.0296, 0.7027], ["O", 0.5066, 0.5236, 0.6534], ["O", 0.2962, 0.8487, 0.7058], ["O", 0.8253, 0.6914, 0.9618], ["Ga", 0.9736, 0.3047, 0.9435], ["O", 0.5179, 0.4979, 0.9633], ["O", 0.1951, 0.0456, 0.7037], ["Ga", 0.1398, 0.6794, 0.6833], ["O", 0.0072, 0.015, 0.9657], ["O", 0.0707, 0.8403, 0.7545], ["Ga", 0.1972, 0.0362, 0.8821], ["Lu", 0.8609, 0.6471, 0.7459], ["O", 0.2117, 0.5604, 0.6985], ["O", 0.5053, 0.0042, 0.6549], ["O", 0.1048, 0.6042, 0.8343], ["O", 0.6805, 0.8428, 0.6552], ["O", 0.328, 0.3615, 0.7007], ["Ga", 0.1234, 0.9665, 0.8223], ["Ga", 0.8803, 0.3483, 0.773], ["O", 0.3223, 0.1566, 0.6534], ["Ga", 0.401, 0.9723, 0.8359], ["Ga", 0.1886, 0.1895, 0.6804], ["Ga", 0.65, 0.5503, 0.8688], ["O", 0.5187, 0.8563, 0.7442], ["O", 0.1464, 0.3231, 0.9645], ["Ga", 0.6528, 0.1524, 0.9336], ["O", 0.1081, 0.8608, 0.8614], ["O", 0.3579, 0.6816, 0.6532], ["Ga", 0.6734, 0.1744, 0.6784], ["O", 0.1164, 0.805, 0.9624], ["O", 0.8108, 0.645, 0.655], ["Ga", 0.7959, 0.8832, 0.791], ["O", 0.8625, 0.03, 0.7598], ["O", 0.8142, 0.1669, 0.9649], ["O", 0.7025, 0.1968, 0.7584], ["O", 0.5045, 0.3381, 0.7543], ["Ga", 0.7468, 0.1017, 0.8284], ["O", 0.247, 0.7113, 0.7668], ["O", 0.6805, 0.5332, 0.7094], ["Ga", 0.7095, 0.8871, 0.8897], ["Ga", 0.2993, 0.3213, 0.8389], ["Ga", 0.2536, 0.8694, 0.7461], ["Ga", 0.3342, 0.1884, 0.7738], ["Ga", 0.4824, 0.4699, 0.7269], ["O", 0.6808, 0.3351, 0.6538], ["Ga", 0.3451, 0.516, 0.6766], ["O", 0.1809, 0.1942, 0.7581], ["O", 0.0221, 0.1946, 0.9183], ["O", 0.3667, 0.5122, 0.7538], ["Ga", 0.3989, 0.4955, 0.9019], ["Lu", 0.015, 0.3612, 0.7003], ["O", 0.8167, 0.0472, 0.8633], ["Ga", 0.6989, 0.0202, 0.747], ["O", 0.0187, 0.4951, 0.9616], ["O", 0.0325, 0.3661, 0.7503], ["O", 0.186, 0.8371, 0.655], ["O", 0.0369, 0.6098, 0.9011], ["Ga", 0.1691, 0.1791, 0.9404], ["O", 0.1874, 0.369, 0.8109], ["O", 0.2903, 0.7938, 0.9121], ["O", 0.548, 0.2204, 0.9098], ["Ga", 0.4199, 0.6974, 0.7691], ["O", 0.0076, 0.0285, 0.6533], ["O", 0.9734, 0.6263, 0.7052], ["Ga", 0.1474, 0.6738, 0.9393]]}, "structure_after_r2scan": {"lattice_angstrom": [[9.228, 5.328, 0.0], [-9.228, 5.328, 0.0], [0.0, 0.0, 44.394]], "sites_fractional": [["Si", 0.0023, 0.5011, 0.6178], ["Si", 0.1708, 0.8326, 0.6179], ["Si", 0.0036, 0.0031, 0.6168], ["Si", 0.1695, 0.334, 0.617], ["Si", 0.3395, 0.6688, 0.6167], ["Si", 0.3344, 0.1653, 0.6167], ["Si", 0.5027, 0.5023, 0.617], ["Si", 0.6704, 0.8341, 0.6173], ["Si", 0.5026, 0.9995, 0.6172], ["Si", 0.6699, 0.3336, 0.6169], ["Si", 0.8315, 0.6629, 0.6178], ["Si", 0.8353, 0.1665, 0.6171], ["C", 0.1697, 0.6664, 0.6036], ["C", 0.3357, 0.9993, 0.6032], ["C", 0.1698, 0.1682, 0.6026], ["C", 0.335, 0.5003, 0.6028], ["C", 0.5044, 0.8351, 0.603], ["C", 0.5022, 0.3336, 0.6038], ["C", 0.6694, 0.6681, 0.6029], ["C", 0.8354, 0.0005, 0.603], ["C", 0.6685, 0.1663, 0.6032], ["C", 0.8359, 0.5003, 0.603], ["C", 0.0016, 0.8323, 0.6048], ["C", 0.0017, 0.3338, 0.6038], ["Si", 0.167, 0.6664, 0.5609], ["Si", 0.3337, 0.9996, 0.5607], ["Si", 0.1673, 0.1671, 0.5604], ["Si", 0.3334, 0.4999, 0.5605], ["Si", 0.501, 0.8337, 0.5606], ["Si", 0.5003, 0.3334, 0.5609], ["Si", 0.6672, 0.6671, 0.5606], ["Si", 0.8333, 0.9999, 0.5606], ["Si", 0.6668, 0.1663, 0.5606], ["Si", 0.8338, 0.5001, 0.5607], ["Si", 0.0001, 0.8328, 0.5613], ["Si", 0.0002, 0.3334, 0.5609], ["C", 0.1667, 0.5, 0.5465], ["C", 0.3333, 0.8333, 0.5465], ["C", 0.1667, 1.0, 0.5465], ["C", 0.3333, 0.3333, 0.5465], ["C", 0.5, 0.6667, 0.5465], ["C", 0.5, 0.1667, 0.5465], ["C", 0.6667, 0.5, 0.5465], ["C", 0.8333, 0.8333, 0.5465], ["C", 0.6667, 1.0, 0.5465], ["C", 0.8333, 0.3333, 0.5465], ["C", 0.0, 0.6667, 0.5465], ["C", 0.0, 0.1667, 0.5465], ["Si", 0.1667, 0.5, 0.5039], ["Si", 0.3333, 0.8333, 0.5039], ["Si", 0.1667, 1.0, 0.5039], ["Si", 0.3333, 0.3333, 0.5039], ["Si", 0.5, 0.6667, 0.5039], ["Si", 0.5, 0.1667, 0.5039], ["Si", 0.6667, 0.5, 0.5039], ["Si", 0.8333, 0.8333, 0.5039], ["Si", 0.6667, 1.0, 0.5039], ["Si", 0.8333, 0.3333, 0.5039], ["Si", 0.0, 0.6667, 0.5039], ["Si", 0.0, 0.1667, 0.5039], ["C", 0.1667, 0.6667, 0.4897], ["C", 0.3333, 0.0, 0.4897], ["C", 0.1667, 0.1667, 0.4897], ["C", 0.3333, 0.5, 0.4897], ["C", 0.5, 0.8333, 0.4897], ["C", 0.5, 0.3333, 0.4897], ["C", 0.6667, 0.6667, 0.4897], ["C", 0.8333, 0.0, 0.4897], ["C", 0.6667, 0.1667, 0.4897], ["C", 0.8333, 0.5, 0.4897], ["C", 0.0, 0.8333, 0.4897], ["C", 0.0, 0.3333, 0.4897], ["Si", 0.1667, 0.6667, 0.4471], ["Si", 0.3333, 0.0, 0.4471], ["Si", 0.1667, 0.1667, 0.4471], ["Si", 0.3333, 0.5, 0.4471], ["Si", 0.5, 0.8333, 0.4471], ["Si", 0.5, 0.3333, 0.4471], ["Si", 0.6667, 0.6667, 0.4471], ["Si", 0.8333, 0.0, 0.4471], ["Si", 0.6667, 0.1667, 0.4471], ["Si", 0.8333, 0.5, 0.4471], ["Si", 0.0, 0.8333, 0.4471], ["Si", 0.0, 0.3333, 0.4471], ["C", 1.0, 0.5, 0.4331], ["C", 0.1667, 0.8333, 0.4331], ["C", 0.0, 0.0, 0.4331], ["C", 0.1667, 0.3333, 0.4331], ["C", 0.3333, 0.6667, 0.4331], ["C", 0.3333, 0.1667, 0.4331], ["C", 0.5, 0.5, 0.4331], ["C", 0.6667, 0.8333, 0.4331], ["C", 0.5, 1.0, 0.4331], ["C", 0.6667, 0.3333, 0.4331], ["C", 0.8333, 0.6667, 0.4331], ["C", 0.8333, 0.1667, 0.4331], ["Si", 1.0, 0.5, 0.3904], ["Si", 0.1667, 0.8333, 0.3904], ["Si", 0.0, 0.0, 0.3904], ["Si", 0.1667, 0.3333, 0.3904], ["Si", 0.3333, 0.6667, 0.3904], ["Si", 0.3333, 0.1667, 0.3904], ["Si", 0.5, 0.5, 0.3904], ["Si", 0.6667, 0.8333, 0.3904], ["Si", 0.5, 1.0, 0.3904], ["Si", 0.6667, 0.3333, 0.3904], ["Si", 0.8333, 0.6667, 0.3904], ["Si", 0.8333, 0.1667, 0.3904], ["C", 0.1667, 0.6667, 0.3762], ["C", 0.3333, 0.0, 0.3762], ["C", 0.1667, 0.1667, 0.3762], ["C", 0.3333, 0.5, 0.3762], ["C", 0.5, 0.8333, 0.3762], ["C", 0.5, 0.3333, 0.3762], ["C", 0.6667, 0.6667, 0.3762], ["C", 0.8333, 0.0, 0.3762], ["C", 0.6667, 0.1667, 0.3762], ["C", 0.8333, 0.5, 0.3762], ["C", 0.0, 0.8333, 0.3762], ["C", 0.0, 0.3333, 0.3762], ["H", 0.1667, 0.6667, 0.3521], ["H", 0.3333, 0.0, 0.3521], ["H", 0.1667, 0.1667, 0.3521], ["H", 0.3333, 0.5, 0.3521], ["H", 0.5, 0.8333, 0.3521], ["H", 0.5, 0.3333, 0.3521], ["H", 0.6667, 0.6667, 0.3521], ["H", 0.8333, 0.0, 0.3521], ["H", 0.6667, 0.1667, 0.3521], ["H", 0.8333, 0.5, 0.3521], ["H", 0.0, 0.8333, 0.3521], ["H", 0.0, 0.3333, 0.3521], ["Si", 0.0009, 0.498, 0.9992], ["Si", 0.1569, 0.8285, 0.9991], ["Si", 0.9989, 0.0024, 0.0022], ["Si", 0.164, 0.3323, 0.0013], ["Si", 0.3308, 0.6698, 0.9996], ["Si", 0.3321, 0.1682, 0.0004], ["Si", 0.5014, 0.4982, 0.0001], ["Si", 0.6602, 0.8292, 0.0002], ["Si", 0.4992, 0.999, 0.9985], ["Si", 0.6614, 0.3288, 0.9993], ["Si", 0.8305, 0.6692, 0.9996], ["Si", 0.8266, 0.1632, 0.0015], ["C", 0.163, 0.6657, 0.0139], ["C", 0.3292, 0.9969, 0.0119], ["C", 0.1664, 0.1678, 0.0153], ["C", 0.3332, 0.5016, 0.0128], ["C", 0.4969, 0.8336, 0.0142], ["C", 0.4987, 0.3321, 0.0147], ["C", 0.6646, 0.6654, 0.0147], ["C", 0.8289, 0.9975, 0.0143], ["C", 0.6619, 0.1646, 0.0145], ["C", 0.8321, 0.4996, 0.0117], ["C", 0.9966, 0.8332, 0.0146], ["C", 0.9965, 0.3315, 0.0145], ["Si", 0.1659, 0.6666, 0.0565], ["Si", 0.3326, 0.999, 0.0558], ["Si", 0.167, 0.167, 0.0572], ["Si", 0.3338, 0.5006, 0.0562], ["Si", 0.4994, 0.8336, 0.0565], ["Si", 0.5, 0.3331, 0.0568], ["Si", 0.6664, 0.6664, 0.0568], ["Si", 0.8321, 0.9991, 0.0568], ["Si", 0.6652, 0.1659, 0.0567], ["Si", 0.8331, 0.4999, 0.0558], ["Si", 0.9994, 0.833, 0.0569], ["Si", 0.9993, 0.3332, 0.0569], ["C", 0.1667, 0.5, 0.0708], ["C", 0.3333, 0.8333, 0.0708], ["C", 0.1667, 1.0, 0.0708], ["C", 0.3333, 0.3333, 0.0708], ["C", 0.5, 0.6667, 0.0708], ["C", 0.5, 0.1667, 0.0708], ["C", 0.6667, 0.5, 0.0708], ["C", 0.8333, 0.8333, 0.0708], ["C", 0.6667, 1.0, 0.0708], ["C", 0.8333, 0.3333, 0.0708], ["C", 0.0, 0.6667, 0.0708], ["C", 0.0, 0.1667, 0.0708], ["Si", 0.1667, 0.5, 0.1134], ["Si", 0.3333, 0.8333, 0.1134], ["Si", 0.1667, 1.0, 0.1134], ["Si", 0.3333, 0.3333, 0.1134], ["Si", 0.5, 0.6667, 0.1134], ["Si", 0.5, 0.1667, 0.1134], ["Si", 0.6667, 0.5, 0.1134], ["Si", 0.8333, 0.8333, 0.1134], ["Si", 0.6667, 1.0, 0.1134], ["Si", 0.8333, 0.3333, 0.1134], ["Si", 0.0, 0.6667, 0.1134], ["Si", 0.0, 0.1667, 0.1134], ["C", 0.1667, 0.6667, 0.1276], ["C", 0.3333, 0.0, 0.1276], ["C", 0.1667, 0.1667, 0.1276], ["C", 0.3333, 0.5, 0.1276], ["C", 0.5, 0.8333, 0.1276], ["C", 0.5, 0.3333, 0.1276], ["C", 0.6667, 0.6667, 0.1276], ["C", 0.8333, 0.0, 0.1276], ["C", 0.6667, 0.1667, 0.1276], ["C", 0.8333, 0.5, 0.1276], ["C", 0.0, 0.8333, 0.1276], ["C", 0.0, 0.3333, 0.1276], ["Si", 0.1667, 0.6667, 0.1702], ["Si", 0.3333, 0.0, 0.1702], ["Si", 0.1667, 0.1667, 0.1702], ["Si", 0.3333, 0.5, 0.1702], ["Si", 0.5, 0.8333, 0.1702], ["Si", 0.5, 0.3333, 0.1702], ["Si", 0.6667, 0.6667, 0.1702], ["Si", 0.8333, 0.0, 0.1702], ["Si", 0.6667, 0.1667, 0.1702], ["Si", 0.8333, 0.5, 0.1702], ["Si", 0.0, 0.8333, 0.1702], ["Si", 0.0, 0.3333, 0.1702], ["C", 1.0, 0.5, 0.1842], ["C", 0.1667, 0.8333, 0.1842], ["C", 0.0, 0.0, 0.1842], ["C", 0.1667, 0.3333, 0.1842], ["C", 0.3333, 0.6667, 0.1842], ["C", 0.3333, 0.1667, 0.1842], ["C", 0.5, 0.5, 0.1842], ["C", 0.6667, 0.8333, 0.1842], ["C", 0.5, 1.0, 0.1842], ["C", 0.6667, 0.3333, 0.1842], ["C", 0.8333, 0.6667, 0.1842], ["C", 0.8333, 0.1667, 0.1842], ["Si", 1.0, 0.5, 0.2269], ["Si", 0.1667, 0.8333, 0.2269], ["Si", 0.0, 0.0, 0.2269], ["Si", 0.1667, 0.3333, 0.2269], ["Si", 0.3333, 0.6667, 0.2269], ["Si", 0.3333, 0.1667, 0.2269], ["Si", 0.5, 0.5, 0.2269], ["Si", 0.6667, 0.8333, 0.2269], ["Si", 0.5, 1.0, 0.2269], ["Si", 0.6667, 0.3333, 0.2269], ["Si", 0.8333, 0.6667, 0.2269], ["Si", 0.8333, 0.1667, 0.2269], ["C", 0.1667, 0.6667, 0.2411], ["C", 0.3333, 0.0, 0.2411], ["C", 0.1667, 0.1667, 0.2411], ["C", 0.3333, 0.5, 0.2411], ["C", 0.5, 0.8333, 0.2411], ["C", 0.5, 0.3333, 0.2411], ["C", 0.6667, 0.6667, 0.2411], ["C", 0.8333, 0.0, 0.2411], ["C", 0.6667, 0.1667, 0.2411], ["C", 0.8333, 0.5, 0.2411], ["C", 0.0, 0.8333, 0.2411], ["C", 0.0, 0.3333, 0.2411], ["H", 0.1667, 0.6667, 0.2652], ["H", 0.3333, 0.0, 0.2652], ["H", 0.1667, 0.1667, 0.2652], ["H", 0.3333, 0.5, 0.2652], ["H", 0.5, 0.8333, 0.2652], ["H", 0.5, 0.3333, 0.2652], ["H", 0.6667, 0.6667, 0.2652], ["H", 0.8333, 0.0, 0.2652], ["H", 0.6667, 0.1667, 0.2652], ["H", 0.8333, 0.5, 0.2652], ["H", 0.0, 0.8333, 0.2652], ["H", 0.0, 0.3333, 0.2652], ["Ga", 0.1997, 0.7336, 0.8733], ["Ga", 0.9743, 0.8583, 0.9402], ["O", 0.2491, 0.8811, 0.8092], ["O", 0.3926, 0.0449, 0.7591], ["Ga", 0.1928, 0.3487, 0.7671], ["Ga", 0.8518, 0.0008, 0.6787], ["O", 0.012, 0.3501, 0.868], ["O", 0.1638, 0.1644, 0.8631], ["O", 0.5127, 0.9986, 0.9611], ["Ga", 0.817, 0.49, 0.681], ["O", 0.4961, 0.6769, 0.9167], ["Ga", 0.6545, 0.6706, 0.9397], ["O", 0.9649, 0.9331, 0.8163], ["O", 0.1352, 0.0013, 0.9191], ["O", 0.8144, 0.8153, 0.9145], ["O", 0.8342, 0.8439, 0.7025], ["O", 0.6301, 0.9707, 0.9117], ["O", 0.3223, 0.6886, 0.9628], ["Ga", 0.5578, 0.1938, 0.739], ["O", 0.6054, 0.5122, 0.9094], ["Ga", 0.9043, 0.4294, 0.8867], ["O", 0.3425, 0.4943, 0.8627], ["O", 0.8397, 0.2976, 0.9168], ["O", 0.8967, 0.2703, 0.8116], ["O", 0.7761, 0.7316, 0.7682], ["O", 0.5096, 0.135, 0.7007], ["O", 0.2992, 0.1589, 0.8136], ["O", 0.5143, 0.638, 0.7025], ["O", 0.6445, 0.7142, 0.8621], ["Ga", 0.5647, 0.2426, 0.8674], ["O", 0.1769, 0.3369, 0.6544], ["O", 0.4642, 0.6403, 0.8048], ["O", 0.0007, 0.5078, 0.655], ["O", 0.0136, 0.1468, 0.7021], ["O", 0.3798, 0.0734, 0.8648], ["Ga", 0.0094, 0.1801, 0.8783], ["O", 0.6438, 0.3087, 0.9626], ["O", 0.6781, 0.9285, 0.8086], ["O", 0.3886, 0.7971, 0.8541], ["O", 0.3364, 0.3118, 0.9161], ["Ga", 0.5057, 0.3267, 0.9372], ["O", 0.6043, 0.124, 0.8388], ["Lu", 0.0142, 0.9784, 0.7346], ["Ga", 0.4663, 0.6784, 0.8431], ["O", 0.6392, 0.811, 0.9639], ["O", 0.7579, 0.4352, 0.8661], ["Ga", 0.6902, 0.6767, 0.6825], ["O", 0.8059, 0.3295, 0.7029], ["O", 0.3343, 0.1857, 0.9636], ["Lu", 0.4962, 0.8255, 0.6924], ["O", 0.938, 0.5276, 0.7794], ["Ga", 0.3255, 0.0075, 0.6811], ["Ga", 0.4717, 0.8279, 0.9342], ["Ga", 0.1223, 0.6785, 0.796], ["O", 0.504, 0.3738, 0.8518], ["O", 0.8302, 0.1606, 0.6547], ["Ga", 0.0733, 0.4093, 0.8298], ["O", 0.7032, 0.0247, 0.7023], ["O", 0.5049, 0.5177, 0.6533], ["O", 0.3021, 0.84, 0.7054], ["O", 0.8287, 0.6905, 0.9622], ["Ga", 0.9797, 0.3033, 0.9434], ["O", 0.5234, 0.4964, 0.9633], ["O", 0.1942, 0.0327, 0.7038], ["Ga", 0.144, 0.6723, 0.6827], ["O", 0.0129, 0.0132, 0.9655], ["O", 0.0795, 0.8246, 0.7554], ["Ga", 0.2096, 0.0298, 0.8825], ["Lu", 0.8671, 0.6292, 0.7462], ["O", 0.2085, 0.5481, 0.6983], ["O", 0.5063, 0.0009, 0.6548], ["O", 0.1132, 0.5974, 0.8336], ["O", 0.6799, 0.8389, 0.6551], ["O", 0.3267, 0.3496, 0.7004], ["Ga", 0.1386, 0.9625, 0.8225], ["Ga", 0.8869, 0.3331, 0.7731], ["O", 0.321, 0.1498, 0.6536], ["Ga", 0.4138, 0.9653, 0.836], ["Ga", 0.1868, 0.1767, 0.6804], ["Ga", 0.6601, 0.5436, 0.8689], ["O", 0.5264, 0.8452, 0.744], ["O", 0.1502, 0.3209, 0.9644], ["Ga", 0.6598, 0.1502, 0.9337], ["O", 0.1204, 0.8546, 0.8616], ["O", 0.3561, 0.6756, 0.6535], ["Ga", 0.6744, 0.1709, 0.6779], ["O", 0.1186, 0.8011, 0.9621], ["O", 0.8097, 0.6394, 0.6549], ["Ga", 0.8091, 0.8812, 0.7922], ["O", 0.8673, 0.0249, 0.7607], ["O", 0.819, 0.1671, 0.9647], ["O", 0.7079, 0.1855, 0.7584], ["O", 0.5088, 0.3279, 0.7537], ["Ga", 0.7586, 0.0939, 0.8295], ["O", 0.2567, 0.7017, 0.7671], ["O", 0.6836, 0.5255, 0.7095], ["Ga", 0.7191, 0.8834, 0.89], ["Ga", 0.3116, 0.3162, 0.8384], ["Ga", 0.2632, 0.8586, 0.7457], ["Ga", 0.3402, 0.1769, 0.7731], ["Ga", 0.4844, 0.4564, 0.7257], ["O", 0.6825, 0.3313, 0.6538], ["Ga", 0.343, 0.5059, 0.6765], ["O", 0.1815, 0.1759, 0.7584], ["O", 0.0305, 0.1944, 0.9183], ["O", 0.3709, 0.4976, 0.7535], ["Ga", 0.4093, 0.4935, 0.9012], ["Lu", 0.0149, 0.3476, 0.6995], ["O", 0.8297, 0.0436, 0.8644], ["Ga", 0.7054, 0.0107, 0.7455], ["O", 0.0239, 0.4938, 0.9615], ["O", 0.038, 0.3531, 0.7498], ["O", 0.1885, 0.8323, 0.655], ["O", 0.052, 0.6019, 0.9006], ["Ga", 0.1754, 0.1776, 0.9404], ["O", 0.1972, 0.3615, 0.8105], ["O", 0.3007, 0.7951, 0.9121], ["O", 0.5542, 0.2168, 0.9098], ["Ga", 0.4265, 0.6835, 0.7684], ["O", 0.0082, 0.0234, 0.6532], ["O", 0.9779, 0.6247, 0.7046], ["Ga", 0.1564, 0.6727, 0.9392]]}, "definitions": "The barrier for holes is the channel's valence edge less the insulator's, and that for electrons is the insulator's conduction edge less the channel's. By our own rule, the glass's valence edge passes over one filled level for every 20 anions, which in oxides usually puts it 0.2 to 0.7 eV under the highest, and with nitrogen can put it further. Its conduction edge passes over up to as many empty levels that are spread over fewer than ten atoms.", "run_times": ["r²SCAN and HSE06 on the channel's crystal (8 atoms): 8 s on 16 vCPUs (Intel Xeon).", "melt, quench and vibrations of the glass with PET-MAD, 6 runs (120 atoms): 2,137 to 2,236 s each on 4 vCPUs (AMD EPYC).", "r²SCAN relaxation of the glass in the DFT code, 6 runs (120 atoms): 237 to 424 s each on 16 vCPUs (AMD EPYC, Intel Xeon).", "levels of the glass in the DFT code, once with HSE06 and twice with dielectric-dependent PBE0, 6 runs (120 atoms): 476 to 861 s each on 16 vCPUs (AMD EPYC, Intel Xeon).", "melt and quench of the insulator on the channel with PET-MAD, 10 runs (290 atoms): 1,416 to 2,298 s each on 16 vCPUs (AMD EPYC).", "r²SCAN relaxation of the stack in the DFT code, 10 runs (386 atoms): 205 to 427 s each on 16 vCPUs (Intel Xeon)."]}